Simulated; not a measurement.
{"formula": "La5Ir2Ag2", "space_group": "Cmce", "property": "orbital make-up of the electronic states", "method": {"name": "r²SCAN, with Löwdin's projections of the states", "program": "our DFT code", "known_error": "In our tests on 61 crystals, our DFT code and VASP agreed within 0.05 eV on a centre and 1 point on a share nine times in ten, but another choice of orbitals often changes a share by 10 to 60% of itself, and typically moves a centre by 0.1 eV, or by 0.3 for an early metal's d and 0.7 for a metal's p."}, "notes": ["Our DFT code projects the states on free atoms' orbitals, made orthogonal by Löwdin's method, and our own script averages over energy, so counts and shares are approximate.", "A shell's centre is the mean energy of the middle 80% of its filled states, over all its element's atoms, and its marks are the means around their 10% and 90% points. Its count includes its share of the bonds, so a formally empty shell has one too.", "Energies are from the Fermi level, and states are counted down to −12 eV, or −17 for La 5d. A shell may have gaps between its marks, so its centre is a mean and needn't be a level. Weight in a distant band can pull a mark far out, and the centre too.", "Densities of states are of both spins, and are converged to about 5%, except beside narrow peaks and in dips. Those at the Fermi level are averaged over about 0.1 eV, so beside a steep edge they take in its tail.", "The rest of the states lies in shells that aren't named, such as most elements' outer s, or in no orbital, as between the atoms. Most metals' empty p shells aren't projected on, so their neighbours' counts and shares take in part of that weight.", "The d shell of La is wide enough to take in part of the neighbours' states, so its weight in the filled states and at the Fermi level can be too high.", "The f shell of La is empty in the free atom, so its count is mixed in from other states, and its weight in the filled states and at the Fermi level depends much on the projection.", "These states are calculated without spin–orbit coupling, which would split Ir 5d."], "values": {"filled_shells": {"La 5d": {"electrons_per_atom": 2.2, "centre_eV": -2.08, "lower_mark_eV": -4.3, "upper_mark_eV": -0.2}, "La 4f": {"electrons_per_atom": 0.2, "centre_eV": -1.96, "lower_mark_eV": -3.9, "upper_mark_eV": -0.2}, "Ir 5d": {"electrons_per_atom": 8.0, "centre_eV": -2.66, "lower_mark_eV": -3.4, "upper_mark_eV": -1.8}, "Ag 4d": {"electrons_per_atom": 9.7, "centre_eV": -5.18, "lower_mark_eV": -5.3, "upper_mark_eV": -5.0}}, "states_at_the_fermi_level_per_eV_per_atom": 1.05, "mean_states_per_eV_per_atom_in_ranges_from_the_fermi_level": {"−1.5 to 0 eV": 0.52, "−0.3 to 0 eV": 0.77, "0 to 0.3 eV": 0.98, "0 to 1.5 eV": 1.15}, "shares_at_the_fermi_level_percent": {"La 5d": 68, "La 4f": 6, "Ir 5d": 5, "Ag 4d": 1, "the rest": 20}, "states_at_the_fermi_level_per_eV_per_atom_of_its_element": {"La 5d": 1.28, "La 4f": 0.12, "Ir 5d": 0.24, "Ag 4d": 0.06}}, "structure": {"cell": {"a": 15.867, "b": 7.879, "c": 8.047}, "sites": [["La", "4a", 0, 0, 0], ["La", "16g", 0.1228, 0.1681, 0.3304], ["Ir", "8f", 0, 0.1367, 0.6336], ["Ag", "8d", 0.2118, 0, 0]], "relaxed_in": "r²SCAN", "starting_structure": "a calculated one from the Alexandria database"}, "ground_state": {"method": "r²SCAN", "program": "our DFT code", "energy_above_hull_meV_per_atom": 45, "magnetic_order": "none"}, "notes_on_the_results": {"notes": ["Within 1.5 eV of the Fermi level the density of states, per eV and atom and averaged over about 0.1 eV, is highest (1.56) at the upper end of that range. Unaveraged, it is under 0.002, as in a gap or a very light band, from about −1.57 to −1.17 eV."]}, "run_times": {"this_property": ["Our DFT code, r²SCAN single point with density of states (18 atoms, 5×5×5 k-mesh, 800-point k-mesh for the density of states): 1.7 min on 16 vCPUs (AMD EPYC)."]}}